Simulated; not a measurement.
{"formula": "Mg5VO6", "space_group": "C2/m", "property": "phonon spectrum", "method": {"name": "harmonic phonons by finite displacements in r²SCAN+U", "program": "The DFT code for the forces and phonopy 4.13 for the interpolation, with our own scripts for the force constants and sums", "known_error": "In our tests of r²SCAN on magnetic insulators, mostly with a U, the highest optical frequency at Γ, without any longitudinal shift, was typically 1% from the measured one and at worst 35% (17 crystals), and the entropy, which lacks the spins' part, up to 22% too low (4)."}, "notes": ["The force constants are from frozen waves at 6 distinct wavevectors, on a superlattice that is at least 10 Å across.", "The LO–TO splitting is from Born charges and ε∞ found by perturbation theory with PBEsol+U, on the crystal as relaxed in PBEsol+U, with a U of 2.4 eV on V, so the longitudinal modes and the highest frequency are less sure than the rest.", "The optical frequencies at Γ are without the shift of the longitudinal modes.", "The sums over the modes are given whether or not the crystal survives to each temperature, and leave out anharmonicity, thermal expansion and the spins' part.", "An instability between the calculated wavevectors could be missed, as could a weak one to a uniform strain.", "The Debye temperature is that of a Debye spectrum with the same mean frequency, and can lie far from the usual one, which rests on the sound waves.", "The dispersion's lines are in the reciprocal axes of the conventional cell, and run from Γ up to the wave that doubles the primitive cell. A point with * is interpolated, which is least sure for the lowest branches, and can make a real mode imaginary. At ζ = 0 the longitudinal modes have their shift for that direction.", "Wavevectors q are in the reciprocal axes of the conventional cell. After ≡ comes the shortest equivalent one.", "The remaining notes are on the crystal's structure and ground state.", "In our tests on oxides, the gap in r²SCAN with a U missed measured ones by 0.5 eV on average, and was about as often too wide as too narrow.", "r²SCAN+U can choose the wrong magnetic order, or give one to a crystal that really has none."], "caution": "The crystal's structure or ground state is in some doubt; see the notes after the results.", "structure": {"cell": {"a": 5.18, "b": 8.975, "c": 5.178, "beta": 109.46}, "sites": [["Mg", "2a", 0, 0, 0], ["Mg", "4g", 0, 0.3336, 0], ["Mg", "4h", 0, 0.1669, 0.5], ["V", "2d", 0, 0.5, 0.5], ["O", "4i", 0.2454, 0, 0.755], ["O", "8j", 0.2457, 0.1698, 0.2471]], "relaxed_in": "r²SCAN+U (U = 1 eV on V)", "starting_structure": "a calculated one from the Alexandria database"}, "values": {"has_imaginary_modes": false, "highest_frequency_cm-1": 685, "optical_frequencies_at_gamma_cm-1": [269, 270, 274, 290, 292, 301, 316, 348, 349, 357, 362, 372, 373, 384, 395, 399, 408, 416, 418, 419, 421, 435, 443, 468, 479, 497, 500, 507, 514, 520, 524, 528, 586], "highest_longitudinal_frequency_at_gamma_cm-1": 685, "frequencies_at_zone_boundary_cm-1": {"q = (0, 0, 1/2)": [171, 171, 187, 188, 257, 286, 294, 297, 310, 315, 330, 345, 359, 360, 375, 379, 381, 384, 396, 405, 408, 415, 419, 425, 434, 445, 467, 483, 484, 495, 519, 520, 522, 533, 657, 678], "q = (1, 0, 0) ≡ (0, 1, 0)": [185, 201, 205, 214, 251, 265, 277, 279, 300, 301, 306, 316, 338, 351, 355, 365, 371, 385, 396, 402, 411, 414, 432, 445, 450, 453, 460, 474, 487, 509, 513, 514, 542, 575, 632, 665], "q = (1/2, 1/2, 0)": [193, 205, 209, 219, 249, 280, 287, 297, 297, 312, 321, 333, 333, 339, 380, 380, 387, 397, 405, 408, 413, 414, 421, 433, 436, 444, 453, 462, 478, 483, 518, 531, 544, 569, 624, 657], "q = (1/2, 1/2, 1/2)": [205, 220, 225, 240, 248, 267, 270, 278, 281, 282, 298, 303, 345, 348, 357, 375, 379, 388, 392, 402, 406, 413, 431, 435, 436, 438, 463, 463, 487, 506, 520, 551, 555, 590, 603, 638], "q = (1, 0, 1/2) ≡ (0, 1, 1/2)": [224, 230, 241, 247, 253, 253, 270, 272, 278, 282, 312, 325, 366, 368, 374, 382, 388, 395, 399, 406, 407, 415, 417, 419, 432, 440, 447, 457, 463, 484, 540, 550, 562, 580, 607, 617]}, "dispersion_cm-1": {"(ζ, 0, 0)": {"ζ = 0": [0, 0, 0, 270, 271, 274, 290, 292, 301, 316, 349, 349, 357, 362, 372, 378, 384, 395, 399, 416, 418, 419, 421, 435, 443, 458, 479, 494, 497, 507, 514, 520, 523, 528, 586, 684], "ζ = 1/2*": [179, 180, 234, 243, 254, 255, 281, 284, 294, 306, 324, 338, 347, 368, 377, 380, 384, 389, 399, 404, 407, 416, 423, 433, 437, 440, 456, 459, 483, 489, 514, 515, 551, 594, 599, 664], "ζ = 1": [185, 201, 205, 214, 251, 265, 277, 279, 300, 301, 306, 316, 338, 351, 355, 365, 371, 385, 396, 402, 411, 414, 432, 445, 450, 453, 460, 474, 487, 509, 513, 514, 542, 575, 632, 665]}, "(0, ζ, 0)": {"ζ = 0": [0, 0, 0, 269, 272, 274, 290, 292, 301, 318, 348, 349, 357, 362, 372, 373, 387, 395, 407, 408, 417, 418, 421, 435, 443, 468, 479, 497, 500, 500, 514, 520, 523, 524, 586, 684], "ζ = 1/2*": [97, 108, 166, 262, 269, 274, 279, 284, 301, 303, 320, 338, 349, 355, 367, 370, 377, 389, 395, 397, 404, 410, 437, 461, 464, 466, 469, 478, 482, 490, 504, 531, 532, 564, 597, 679], "ζ = 1": [185, 201, 205, 214, 251, 265, 277, 279, 300, 301, 306, 316, 338, 351, 355, 365, 371, 385, 396, 402, 411, 414, 432, 445, 450, 453, 460, 474, 487, 509, 513, 514, 542, 575, 632, 665]}, "(0, 0, ζ)": {"ζ = 0": [0, 0, 0, 269, 271, 275, 290, 293, 301, 316, 348, 349, 357, 362, 372, 375, 384, 399, 407, 410, 418, 419, 421, 435, 443, 453, 479, 497, 497, 507, 514, 520, 523, 528, 586, 684], "ζ = 1/4*": [91, 95, 158, 243, 244, 280, 285, 292, 302, 328, 333, 351, 359, 367, 371, 385, 386, 405, 408, 411, 412, 414, 418, 425, 441, 442, 472, 480, 490, 495, 517, 518, 524, 533, 626, 684], "ζ = 1/2": [171, 171, 187, 188, 257, 286, 294, 297, 310, 315, 330, 345, 359, 360, 375, 379, 381, 384, 396, 405, 408, 415, 419, 425, 434, 445, 467, 483, 484, 495, 519, 520, 522, 533, 657, 678]}}, "density_of_states": {"bin_width_cm-1": 40, "percent_of_modes": [0, 0, 1, 1, 2, 5, 10, 11, 6, 16, 15, 12, 7, 6, 3, 3, 2, 0]}, "mean_frequency_cm-1": 390, "mean_frequency_by_element_cm-1": {"Mg": 345, "V": 288, "O": 445}, "debye_temperature_of_the_mean_frequency_K": 749, "widest_gap_cm-1": 0, "zero_point_energy_meV_per_atom": 72.6, "vibrational_free_energy_meV_per_atom": {"50 K": 73, "100 K": 72, "200 K": 68, "298 K": 57, "600 K": -12, "1000 K": -159}, "vibrational_entropy_J_per_K_mol_atoms": {"50 K": 0.2, "100 K": 1.5, "200 K": 7.6, "298 K": 14.0, "600 K": 28.9, "1000 K": 41.0}, "isochoric_heat_capacity_J_per_K_mol_atoms": {"50 K": 0.5, "100 K": 4.3, "200 K": 13.7, "298 K": 18.6, "600 K": 23.1, "1000 K": 24.2}, "isochoric_specific_heat_at_298_K_J_per_g_K": 0.829, "mean_on_site_force_constant_N_per_m": {"Mg": 185, "V": 282, "O": 197}, "rms_displacement_along_one_axis_at_298_K_Å": {"Mg": 0.064, "V": 0.054, "O": 0.063}, "rms_displacement_along_one_axis_at_0_K_Å": {"Mg": 0.047, "V": 0.036, "O": 0.051}, "rms_displacement_by_axis_at_298_K_Å": {"Mg": {"a": 0.063, "b": 0.064, "c": 0.064}, "V": {"a": 0.054, "b": 0.053, "c": 0.054}, "O": {"a": 0.063, "b": 0.063, "c": 0.063}}}, "ground_state": {"method": "r²SCAN+U", "program": "dft", "energy_above_hull_meV_per_atom": 10, "magnetic_order": "antiferromagnetic"}, "notes_on_the_results": {"notes": ["The zone's boundary is listed only where a wave doubles the cell. The softest mode there has 38% of its kinetic energy on V, 36% on Mg and 27% on O, and moves the atoms mostly along b.", "The spectrum has no gap wider than 6 cm⁻¹.", "The forces are those of its calculated antiferromagnetic order at 0 K.", "The remaining notes are on the crystal's structure and ground state.", "The lowest calculated mixture of competing phases rests on the fitted energy of V, with which that metal's compounds are usually off by 0.1 eV for each of its atoms, and seldom by over 0.3. Alloys and other metal-rich compounds of V are left out in r²SCAN+U, and one of them might lower the mixture."]}, "run_times": {"this_property": ["r²SCAN+U single point, 100 runs (spin-polarised): from 23 s (24 atoms, 96 k-points) to 2.0 min (48 atoms, 48 k-points) on 16 vCPUs (AMD EPYC), summing to 79 min.", "PBEsol+U single point (24 atoms, 48 k-points, spin-polarised): 7 s on 4 vCPUs (AMD EPYC).", "PBEsol+U single point (24 atoms, 196 k-points, spin-polarised): 15 s on 16 vCPUs (AMD EPYC).", "PBEsol+U relaxation (24 atoms, 48 k-points, spin-polarised, 4 steps): 10 s on 16 vCPUs (AMD EPYC).", "PBEsol+U single point with band energies, 2 runs (24 atoms, 196 k-points, spin-polarised): 10 s (bands at 18 k-points) and 20 s (bands at 97 k-points) on 16 vCPUs (AMD EPYC).", "PBEsol+U DFPT permittivity and Born charges with their ground state (24 atoms, 64 k-points, 64-point k-mesh for the field's response in a reduced basis, spin-polarised): 3.8 min on 16 vCPUs (AMD EPYC).", "phonopy, phonon spectrum and thermal properties from given force constants (12 atoms): 8 s on 4 vCPUs (AMD EPYC).", "phonopy, phonon density of states from given force constants (12 atoms): 5 s on 4 vCPUs (AMD EPYC).", "phonopy, phonon dispersion from given force constants (12 atoms): 2 s on 4 vCPUs (AMD EPYC).", "Together these used 22 vCPU-hours."]}}